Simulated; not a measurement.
{"formula": "Tl3Mn2CrSe6", "space_group": "C2/m", "property": "band gap", "method": {"name": "HSE06, without phonons or spin–orbit coupling", "program": "dft", "known_error": "In our tests HSE06 left no gap in two magnets that are measured to have one of about 1 eV or more."}, "notes": ["The calculation keeps the crystal's symmetry, so it could miss a gap that needs orbitals or charges to order, or atoms to pair.", "The remaining notes are on the crystal's structure and ground state.", "Without a U, r²SCAN can turn an insulating sulfide or selenide with moments into a metal, as r²SCAN did GaV₄S₈ in our tests, though most such metals had no gap in HSE06 either.", "r²SCAN can give a metal moments that are too large, or that the real one lacks, and can choose the wrong order."], "values": {"band_gap_eV": 0.0}, "structure": {"cell": {"a": 6.655, "b": 11.556, "c": 7.733, "beta": 106.53}, "sites": [["Tl", "2a", 0, 0, 0], ["Tl", "4g", 0, 0.3335, 0], ["Mn", "4h", 0, 0.1664, 0.5], ["Cr", "2d", 0, 0.5, 0.5], ["Se", "4i", 0.2354, 0, 0.687], ["Se", "8j", 0.226, 0.3362, 0.6843]], "relaxed_in": "r²SCAN", "starting_structure": "a calculated one from the Alexandria database"}, "ground_state": {"method": "r²SCAN", "program": "dft", "energy_above_hull_meV_per_atom": 12, "band_gap_eV": 0.0, "band_gap_with_spin_orbit_eV": 0.0, "magnetic_order": "ferromagnetic"}, "notes_on_the_results": {"notes": ["Neither spin has a gap at the Fermi level in HSE06."]}, "run_times": {"this_property": ["HSE06 single point with band energies (12 atoms, 4×4×4 k-mesh, bands at 8 k-points, spin-polarised): 2.1 min on 16 vCPUs (Intel Xeon).", "HSE06 single point with band energies (12 atoms, 4×4×4 k-mesh, bands at 8 k-points, spin-polarised): 2.3 min on 32 vCPUs (Intel Xeon).", "PBEsol+U single point, 6 runs (12 atoms, 12 k-points, spin-polarised): 9 to 21 s each on 4 vCPUs (Intel Xeon), summing to 90 s.", "PBEsol+U search for the lowest filling of the orbitals (12 atoms, 12 k-points, spin-polarised, light settings): 2.2 min on 4 vCPUs (Intel Xeon).", "Together these used 2.0 vCPU-hours."]}}